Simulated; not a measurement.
{"formula": "SiO2", "space_group": "Cmcm", "property": "band gap", "method": {"name": "HSE06, without phonons or spin–orbit coupling, but for the values that name the coupling", "program": "dft"}, "notes": ["The remaining notes are on the crystal's structure and ground state.", "A crystal with this formula and space group has been made, but this one began from another, predicted structure, and needn't have the same arrangement of atoms."], "caution": "The crystal's structure or ground state is in some doubt; see the notes after the results.", "structure": {"cell": {"a": 7.504, "b": 16.2, "c": 5.232}, "sites": [["Si", "4c", 0, 0.0569, 0.25], ["Si", "8g", 0.2065, 0.6962, 0.25], ["O", "4a", 0, 0, 0], ["O", "4c", 0, 0.6697, 0.25], ["O", "8d", 0.25, 0.25, 0], ["O", "8g", 0.1763, 0.1134, 0.25]], "relaxed_in": "r²SCAN", "starting_structure": "a calculated one from the Alexandria database"}, "values": {"band_gap_eV": 7.24, "gap_type": "direct", "valence_top_at": "Γ", "conduction_bottom_at": "Γ", "least_direct_gap_eV": 7.24, "band_gap_with_spin_orbit_eV": 7.24}, "measured": ["Measured on SiO2 (amorphous, fused silica): band gap 9.0 eV (298 K).", "Measured on SiO2 (phase not stated): band gap 9.0 eV (300 K).", "Measured on SiO2 (P42/mnm): optical gap 8.75 eV (single crystal, 290 K, optical absorption threshold)."], "ground_state": {"method": "r²SCAN", "program": "dft", "energy_above_hull_meV_per_atom": 22, "band_gap_eV": 6.18, "magnetic_order": "none"}, "notes_on_the_results": {"notes": ["Spin–orbit coupling doesn't change the gap in r²SCAN on this structure, and so is taken not to change HSE06's.", "The remaining notes are on the crystal's structure and ground state.", "The crystal lies 22 meV per atom above another structure of this formula, a measured one (COD 9005017) in space group P3_221."], "on_the_method": {"known_error": "In our tests on 19 crystals other than halides to which it gave over 6 eV, HSE06 missed the measured gap, mostly an edge of absorption, by 0.65 eV on average, and was usually too narrow."}}, "run_times": {"this_property": ["HSE06 single point with band energies (18 atoms, 24 k-points, bands at 3 k-points): 20 s on 16 vCPUs (AMD EPYC).", "r²SCAN+SOC single point with band energies (18 atoms, 32 k-points, with a search for the band edges over many further k-points): 20 s on 16 vCPUs (Intel Xeon).", "Together these used 11 vCPU-minutes.", "Of these, the runs added for a study of the band edges with spin–orbit coupling (methods run: r²SCAN+SOC) used 5.3 vCPU-minutes.", "A calculation may also rest on runs that weren't added for it."]}}